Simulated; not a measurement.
{"formula": "RhIr2Cu", "space_group": "P4mm", "property": "Mössbauer parameters", "of": {"nucleus": "193Ir"}, "method": {"name": "r²SCAN", "program": "dft", "known_error": "These runs use's own PAW data, which differ from the ground state's."}, "notes": ["Spin–orbit coupling is left out, which can move the gradients at and beside Ir. In our tests it moved some heavy elements' by next to nothing, and Bi's in Bi₂Se₃ by over half."], "structure": {"cell": {"a": 2.715, "c": 7.318}, "sites": [["Rh", "1a", 0, 0, 0], ["Ir", "1a", 0, 0, 0.4914], ["Ir", "1b", 0.5, 0.5, 0.7446], ["Cu", "1b", 0.5, 0.5, 0.2448]], "relaxed_in": "r²SCAN", "starting_structure": "a calculated one from the Alexandria database"}, "values": {"sites": {"Ir1": {"isomer_shift_mm_per_s": 0.07, "quadrupole_splitting_mm_per_s": 1.25, "Vzz_1e21_V_per_m2": 8.1, "asymmetry": 0, "Vzz_axis": "along c"}, "Ir2": {"isomer_shift_mm_per_s": 0.4, "quadrupole_splitting_mm_per_s": -1.21, "Vzz_1e21_V_per_m2": -7.87, "asymmetry": 0, "Vzz_axis": "along c"}}, "mean_isomer_shift_mm_per_s": 0.24}, "ground_state": {"method": "r²SCAN", "program": "dft", "energy_above_hull_meV_per_atom": 52, "magnetic_order": "none"}, "notes_on_the_results": {"notes": ["The parameters are for atoms at rest. Velocities are for the γ ray of 73 keV. The splitting has the sign of eQVzz, for the ground level's tabulated quadrupole moment Q of +751 mb (Stone, IAEA, INDC(NDS)-0833, 2021). A site's number counts its element's sites in the structure's order.", "By Löwdin's projections in the DFT code, Ir1's d orbitals hold 7.96 electrons, and dxy + dx²−y² − (dxz + dyz)/2 − dz² is −0.04, with z along the axis of Vzz; Ir2's d orbitals hold 7.81 electrons, and dxy + dx²−y² − (dxz + dyz)/2 − dz² is −0.07, with z along the axis of Vzz. These counts move charge from anions to cations, so they compare only between sites with like neighbours, and to about 0.03 electron. A positive imbalance makes Vzz more positive, but uneven p orbitals, which aren't counted, often outweigh it.", "The isomer shift is against Ir metal, from the density at the nucleus by a straight line that is fitted to the measured shifts of 7 sites. So few sites make the known error itself unsure, and five of them are complex ions, which we calculated in salts of our own choice."]}, "run_times": {"this_property": ["r²SCAN single point with electric field gradients (4 atoms, 18,502 k-points): 2.5 min on 4 vCPUs (Intel Xeon).", "r²SCAN single point with electric field gradients on a coarser k-mesh as a check (4 atoms, 7,056 k-points): 26 s on 4 vCPUs (Intel Xeon).", "r²SCAN single point (4 atoms, 3,888 k-points): 55 s on 4 vCPUs (Intel Xeon).", "Together these used 15 vCPU-minutes."]}}